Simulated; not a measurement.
{"formula": "Tl3V2Br9", "space_group": "P6_3/mmc", "property": "magnetic ground state among collinear orders", "method": {"name": "r²SCAN+U+rVV10 (U = 1 eV on V)", "program": "dft", "known_error": "On oxides and halides with a U in our tests, it told rightly whether a magnet has a net moment or is an antiferromagnet in 158 of 184, missed measured ordered moments by 0.3 μB on average, and gave an order to 10 of 11 that really have none. Its competing phases and elements may have used any of our builds. Put on one zero, their energies agreed within 0.13 meV per atom in nine of ten, but about one magnetic run in fifty ended in another state."}, "notes": ["The moments are spins alone, and a site's is that within a sphere whose radius is about 0.4 of its atom's shortest bond.", "The values with spin–orbit coupling rest on a further run, with no atom moved and the spins started along c. All the others leave it out.", "In our tests on five chlorides and bromides, the gap in r²SCAN with a U was up to 1.5 eV too narrow."], "caution": "Some of these results are doubtful; see the notes after them.", "structure": {"cell": {"a": 7.245, "c": 18.184}, "sites": [["Tl", "2b", 0, 0, 0.25], ["Tl", "4f", "1/3", "2/3", 0.0613], ["V", "4f", "1/3", "2/3", 0.6582], ["Br", "6h", 0.505, 0.01, 0.25], ["Br", "12k", 0.1676, 0.3352, 0.5859]], "relaxed_in": "r²SCAN+U+rVV10 (U = 1 eV on V)", "starting_structure": "a guess, made by putting other elements into another crystal's structure, and relaxing or resizing it with learned potentials"}, "values": {"magnetic_order": "antiferromagnetic", "kind_of_order_is_decided_in_this_method": true, "net_moment_μB_per_formula_unit": 0.0, "site_moments_μB": {"V": [1.81, -1.81]}, "with_spin_orbit": {"sizes_of_spin_moments_μB": {"V": 1.81}}, "without_it_on_the_same_k_points": {"sizes_of_spin_moments_μB": {"V": 1.81}}, "list_of_orders": [{"order": "spins opposed in none of the V–V pairs at 3.34 Å and 2/3 at 7.11 Å", "energy_meV_per_magnetic_atom": -1.3}, {"order": "the ground state's order (spins opposed in none of the V–V pairs at 3.34 Å and all at 7.11 Å)", "energy_meV_per_magnetic_atom": -1.2}, {"order": "spins opposed in none of the V–V pairs at 3.34 Å and 1/3 at 7.11 Å", "energy_meV_per_magnetic_atom": -0.9}, {"order": "parallel spins", "energy_meV_per_magnetic_atom": 0}, {"order": "spins opposed in all of the V–V pairs at 3.34 Å and 2/3 at 7.11 Å", "energy_meV_per_magnetic_atom": 0.8}]}, "ground_state": {"method": "r²SCAN+U+rVV10", "program": "dft", "energy_above_hull_meV_per_atom": 0}, "notes_on_the_results": {"notes": ["By their coarse meshes of k-points, the list's energies can be several meV off.", "Spins are parallel out to 3.34 Å, and opposed in all of the V–V pairs at 7.11 Å and in none at 7.24 Å. The spins form alternating (100) layers, 2.1 to 4.2 Å apart.", "This is the lowest state found from ten collinear starts. The list's distances and energies, per V, are from rougher runs with fewer k-points, on the structure relaxed from parallel spins. With the full k-points, and relaxed only where that promised a gain, this state lies 1.2 meV per V below parallel spins. Relaxing this order promised next to no gain, so its structure is the one to which the parallel start relaxed. The order that is lowest in the list has no final run to set against this one, so the pattern of the opposed spins is in doubt. The list leaves out further states, from +0.5 up.", "The electrons with a U may settle in several states, and this is the lowest that a search found in this cell."]}}